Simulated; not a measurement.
{"material": "A free film of wurtzite (P6₃mc) AlN with (0001) faces, 6 layers of cations thick, in a 2×2 cell, at its crystal's own lattice, with 4 × (Cl⁻ added on the polarisation's positive face and H⁺ added on its negative one) in the cell", "series": ["A free film of wurtzite (P6₃mc) AlN with (0001) faces, 6 layers of cations thick, in a 2×2 cell, at its crystal's own lattice. What changes is what cancels the polarisation's bound charge.", "A free film of wurtzite (P6₃mc) AlN with (0001) faces, 6 layers of cations thick, in a 2×2 cell, at its crystal's own lattice, with n × (Cl⁻ added on the polarisation's positive face and H⁺ added on its negative one) in the cell. What changes is the number n.", "A free film of a compound in the phase wurtzite (P6₃mc) with (0001) faces, 6 layers of cations thick, in a 2×2 cell, at its crystal's own lattice, with 4 × (Cl⁻ added on the polarisation's positive face and H⁺ added on its negative one) in the cell. What changes is the compound."], "method": "Plane-wave PAW DFT in VASP 6.6.1, with static nuclei and a 600 eV cutoff, on a neutral periodic film of Al24N24Cl4H4 with 14 Å of vacuum and a dipole correction. It was cut from the crystal's r²SCAN+rVV10 structure (indexed on a cell of 3.102, 3.102 and 4.970 Å at 90.0°, 90.0° and 120.0°), with a face of 6.203 × 6.203 Å at 60.0°. Energies are on a 3×3 k-mesh. There is no vibrational energy, substrate or electrode. The learned potential PET-MAD, with an electrostatic term of ours, relaxed 918 arrangements of a face on 1 cut of the crystal, with the inside held, and then 12 whole films. It also relaxed 1 start made from the forms that like films take at another thickness or strain, in a smaller cell or in a like compound. With steps from PET-MAD, r²SCAN+rVV10 relaxed 3 structures, and this is the lowest that keeps the phase. The others ended +0.00 and +0.00 eV from it. No larger cell was searched, and no other phase unless this film or a like one fell into it. Its cations were cut only as they can be in the face's smallest cell. Every atom was free, with no symmetry. The other functionals' values are single points on that structure and on its crystal's. By our own marks, a film keeps its phase if at most a twentieth of its middle layers' bonds break, as few are new, and as vectors they lie within 0.28 Å of the crystal's on average. A bond that moves by over 1.2 Å counts as broken.", "known_errors": ["We have no measured energy for this sort of ending.", "The crystals' ionisation energies in HSE06, one-shot or self-consistent, against 9 from photoemission on oxides and GaN: 7% off on average (our mark is 10%), and 3 are too large in size; the changes between them are 71% off (mark 50%), and 24 of 27 go the right way. This missed our marks.", "A search with twice the effort, from another seed, found a lower form, by over 0.02 J/m², in 3 of 34 films with an ending or moved ions that keep their phase. The largest gain was 0.09 J/m², or 8% of their mean surface energy.", "The records give the forms so found, but a film with no such start may have missed as much.", "With hydrogen on the faces, the levels depend on which of several nearly tied arrangements is lowest. In 33 of our first 94 watered films with several forms, those within 0.1 eV of each other differed by over 0.5 eV in the vacuum's step, and by up to 1.9 eV, or 30% of an ionisation energy.", "In PBEsol, Quantum ESPRESSO's energies for each area differ from VASP's by 1.1% on average, in 82 of our bare films.", "On average over the 39 of our bare AlN films that had both, one-shot HSE06 differs from self-consistent HSE06 by 0.2% in the energy for each area, +0.12 eV (+1.9%) in the ionisation energy and +0.01 eV (+0.3%) in the gap."], "doubts": ["Some of these results are doubtful; see the notes after them."], "thickness_at_the_crystal's_density_nm": 1.49, "r²SCAN+rVV10_phase": "Of the 48 bonds that its middle has as cut, it has broken 0, and it has made 0 new. As vectors they lie 0.08 Å from the crystal's. The coordination there is 4.0. So it keeps its phase.", "energies": {"about": "The film's energy over that of its crystal and the gases, for the area of its two faces, so it's their mean. The cell takes up 4 HCl, as free molecules at 0 K.", "excess_energy_J_per_m2": {"r²SCAN+rVV10": 0.555, "r²SCAN": 0.561, "PBEsol": 0.374, "LDA": 0.186, "spread_as_percent_of_the_main_value": 68}, "the_compound's_usual_phase": "wurtzite (P6₃mc)", "the_film's_energy_over_that_phase's_crystal_and_the_gases_meV_per_cation": {"r²SCAN+rVV10": 96.1, "r²SCAN": 97.3, "PBEsol": 64.8, "LDA": 32.2}, "energy_of_the_change_from_the_bare_film_eV": {"for": "each pair of charges", "r²SCAN+rVV10": -3.586, "r²SCAN": -3.401, "PBEsol": -3.367, "LDA": -3.666, "methods_agree_on_the_sign": "yes"}}, "r²SCAN+rVV10_stress": {"about": "The film's stress beyond its crystal's, as the mean of its two faces. It's positive where a face would shrink, and x is along the cell's first axis.", "excess_stress_N_per_m": {"xx": 0.74, "yy": 0.74, "xy": 0.0}}, "r²SCAN+rVV10_polarisation": {"the_crystal's_bound_charge_by_formal_charges": "2.84 e on each face of the cell (136 μC/cm²), positive on the top", "opposite_charge_of_the_moved_ions_e": 4, "cations'_mean_shift_against_the_anions_along_x_y_and_the_normal_A": {"in_the_crystal": [0.0, 0.0, 0.588], "in_the_film's_middle": [0.0, 0.0, 0.681]}, "about_that_shift": "The film's is the crystal's, plus the mean change in each middle cation's offset from the centre of the 5 anions that are its nearest in the unstrained crystal.", "that_shift_in_the_middle_along_the_crystal's_as_percent_of_it": 116}, "levels_eV": {"the_top's_vacuum_over_the_bottom's": {"r²SCAN+rVV10": 4.9, "r²SCAN": 5.03, "PBEsol": 4.7, "LDA": 4.74}, "a_triplet's_energy_over_this_state_in_r²SCAN+rVV10": "about 1.7. "}, "r²SCAN+rVV10_structure": {"about": "Coordinations are Hoppe's effective ones, with their weighted bond lengths. An anion's charge is Bader's, with its hydrogens'. A face's anions are those down to 1.2 Å under its outer layer of cations.", "space_group_within_0.05_A": "P3m1", "its_cut_leaves_two_like_faces": false, "the_crystal": {"coordination": 4.0, "bond_A": 1.888, "bader_charge_e": 2.42, "anions": ["8 N on 4 cations at 1.89 Å, -2.42 e"]}, "layers_of_cations_from_the_top": {"coordination": [5.6, 4.0, 4.0, 4.0, 4.0, 4.0], "bond_A": [2.128, 1.892, 1.893, 1.893, 1.894, 1.881], "bader_charge_e": [2.44, 2.41, 2.41, 2.41, 2.41, 2.41]}, "spacings_between_them_A": [2.576, 2.519, 2.52, 2.52, 2.528], "their_changes_from_the_crystal's_percent": [3.7, 1.4, 1.4, 1.4, 1.7], "each_face's_anions_and_any_foreign_ones_inside": {"top": ["4 Cl on 3 cations at 2.48 Å, -0.79 e", "4 N on 4 cations at 1.91 Å, -2.33 e"], "bottom": ["4 NH on 3 cations at 1.90 Å, -1.73 e"]}, "cell_A": [[6.203, 0.0, 0.0], [3.102, 5.372, 0.0], [0.0, 0.0, 30.0]], "fractional_positions": {"Cl": "0.4999 0.5015 0.7671; 0.9999 0.0015 0.7671; 0.9999 0.5015 0.7671; 0.4999 0.0015 0.7671", "Al": "0.1667 0.1680 0.7100; 0.1667 0.6680 0.7100; 0.6667 0.1680 0.7100; 0.6666 0.6680 0.7100; 0.3333 0.3344 0.6242; 0.3333 0.8344 0.6242; 0.8333 0.3344 0.6242; 0.8333 0.8344 0.6242; 0.6668 0.1674 0.5402; 0.1668 0.1674 0.5402; 0.1668 0.6674 0.5402; 0.6668 0.6674 0.5402; 0.3335 0.3337 0.4562; 0.3335 0.8337 0.4562; 0.8335 0.3337 0.4562; 0.8335 0.8337 0.4562; 0.1668 0.1667 0.3722; 0.1668 0.6667 0.3722; 0.6668 0.1667 0.3722; 0.6668 0.6667 0.3722; 0.3334 0.3331 0.2879; 0.3334 0.8331 0.2879; 0.8334 0.3331 0.2879; 0.8334 0.8331 0.2879", "N": "0.3333 0.3347 0.6855; 0.3333 0.8347 0.6855; 0.8333 0.3347 0.6855; 0.8333 0.8347 0.6855; 0.6667 0.1677 0.6015; 0.1667 0.1677 0.6015; 0.1667 0.6677 0.6015; 0.6667 0.6677 0.6015; 0.3334 0.3341 0.5175; 0.3334 0.8341 0.5175; 0.8334 0.3341 0.5175; 0.8334 0.8341 0.5175; 0.1668 0.1671 0.4335; 0.1668 0.6671 0.4335; 0.6668 0.1671 0.4335; 0.6668 0.6671 0.4335; 0.3334 0.3334 0.3493; 0.3334 0.8334 0.3493; 0.8334 0.3334 0.3493; 0.8334 0.8334 0.3493; 0.1668 0.1665 0.2672; 0.1668 0.6665 0.2672; 0.6668 0.1665 0.2672; 0.6668 0.6665 0.2672", "H": "0.1668 0.1665 0.2329; 0.1668 0.6665 0.2329; 0.6668 0.1665 0.2329; 0.6668 0.6665 0.2329"}}, "notes_on_the_results": {"doubts": ["The gap of the film is closed in r²SCAN+rVV10, so electrons may have moved between its faces or into empty states. Its k-mesh is then too coarse, so its energies and the vacuum's step are unsure, and no band edge is given.", "By formal charges, the crystal's polarisation and any moved ions leave over 11 μC/cm² on each face. So its energy and stress include those of the field and the changed polarisation throughout it, and aren't its faces' own.", "The bare film that its change counts from is only metastable, 0.69 J/m² over one that has left the phase, in r²SCAN+rVV10."]}, "run_times": ["a crystal's r²SCAN+rVV10 relaxation in VASP, with steps from PET-MAD (4 atoms): 162 s on 8 vCPUs (AMD EPYC).", "a search of the faces with the learned potential PET-MAD, 5 runs (12 to 56 atoms): 179 to 740 s each on 16 vCPUs (Intel Xeon).", "a film's r²SCAN+rVV10 relaxation in VASP, with steps from PET-MAD, 3 runs (56 atoms): 1,719 to 2,213 s each on 32 vCPUs (AMD EPYC, Intel Xeon).", "a film's r²SCAN+rVV10 relaxation in VASP, with steps from PET-MAD (56 atoms): 1,228 s on 16 vCPUs (AMD EPYC).", "relaxations with the learned potential PET-MAD, 2 runs (56 atoms): 23 to 26 s each on 8 vCPUs (AMD EPYC, Intel Xeon).", "a film's single points in VASP, in r²SCAN+rVV10, r²SCAN, PBEsol and the LDA, with Bader's charges by critic2 (56 atoms): 2,304 s on 16 vCPUs (AMD EPYC).", "a film's r²SCAN+rVV10 single point in VASP, as a triplet (56 atoms): 621 s on 16 vCPUs (AMD EPYC).", "a crystal's single points in VASP, in r²SCAN+rVV10, r²SCAN, PBEsol and the LDA, with Bader's charges by critic2, 3 runs (4 to 16 atoms): 78 to 229 s each on 8 vCPUs (AMD EPYC).", "a film's r²SCAN+rVV10 relaxation in VASP, with steps from PET-MAD, 2 runs (12 atoms): 295 to 1,958 s each on 8 vCPUs (AMD EPYC).", "a film's single points in VASP, in r²SCAN+rVV10, r²SCAN, PBEsol and the LDA, with Bader's charges by critic2 (12 atoms): 979 s on 8 vCPUs (AMD EPYC).", "a film's r²SCAN+rVV10 single point in VASP, as a triplet (12 atoms): 852 s on 8 vCPUs (AMD EPYC).", "a molecule's r²SCAN+rVV10 relaxation in VASP, and its single points in the other functionals (2 atoms): 239 s on 16 vCPUs (AMD EPYC).", "a crystal's one-shot HSE06 single point in VASP, after one in r²SCAN+rVV10, 2 runs (4 to 16 atoms): 73 to 93 s each on 8 vCPUs (AMD EPYC)."]}